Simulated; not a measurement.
{"formula": "PbZrO3", "space_group": "Pm-3m", "property": "core-level binding energy in X-ray photoemission", "of": {"line": "Zr 3d5/2"}, "method": {"name": "HSE06 without the valence electrons' spin–orbit coupling, with a core electron taken out of one atom in a supercell of 40 atoms, and the valence electrons relaxed (ΔSCF)", "program": "dft", "known_error": "In our tests without moments, this calculation in HSE06 put 15 measured lines of elements past Ti too low by 0.4 to 2.8 eV, so only differences between one element's crystals should be set against measurements."}, "notes": ["The hole leaves the supercell charged. The DFT code adds 0.40 eV for its periodic images, with the electrons' permittivity of 6.2 that it gives in r²SCAN.", "Counted from the valence band's top, an energy tells as much of that top as of the atom's charge, and a spectrum that is counted from the Fermi level would lie higher.", "The energies are the calculation's own, with no measured line to set their scale. In the supercell, the DFT code's search for a lower state of the electrons was off. Satellites, vibrations and surfaces are left out.", "The remaining notes are on the crystal's structure and ground state.", "The gap in r²SCAN is typically 20 to 30% too narrow, by our tests.", "With spin–orbit coupling a gap in r²SCAN is usually too narrow, so it needn't be nearer the real one than the gap without."], "caution": "The crystal's structure or ground state is in some doubt; see the notes after the results.", "values": {"binding_energy_from_the_valence_band_top_eV": 177.48, "counted_from": "the valence band's top"}, "structure": {"cell": {"a": 4.16}, "sites": [["Pb", "1a", 0, 0, 0], ["Zr", "1b", 0.5, 0.5, 0.5], ["O", "3c", 0, 0.5, 0.5]], "relaxed_in": "r²SCAN", "starting_structure": "a calculated one from the Materials Project"}, "ground_state": {"method": "r²SCAN", "program": "dft", "energy_above_hull_meV_per_atom": 92, "magnetic_order": "none"}, "notes_on_the_results": {"notes": ["The same calculation in plain r²SCAN gives 179.19 eV. Part of that difference is the core's own, and alike in all of the element's crystals.", "The remaining notes are on the crystal's structure and ground state.", "Another structure of this formula, a measured one (COD 2003071) in space group Pbam, lies 58 meV per atom below the crystal."]}, "run_times": {"this_property": ["HSE06 single point (5 atoms, 4×4×4 k-mesh): 8 s on 16 vCPUs (AMD EPYC).", "r²SCAN DFPT permittivity and Born charges with their ground state (5 atoms, 256 k-points, further k-points of its own for the field's response): 10 s on 4 vCPUs (AMD EPYC).", "pydefect, image-charge correction: 1 s on 4 vCPUs (Intel Xeon).", "HSE06 ΔSCF core-level binding energy from a ground state and a spin-polarised core-hole run (40 atoms, 2×2×2 k-mesh): 4.5 min on 16 vCPUs (AMD EPYC).", "r²SCAN single point (5 atoms, 4×4×4 k-mesh): 5 s on 4 vCPUs (AMD EPYC).", "r²SCAN ΔSCF core-level binding energy from a ground state and a spin-polarised core-hole run (40 atoms, 2×2×2 k-mesh): 22 s on 16 vCPUs (AMD EPYC).", "Together these used 82 vCPU-minutes."]}}